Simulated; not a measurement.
{"formula": "YFeSi3", "space_group": "I4mm", "property": "Mössbauer parameters", "of": {"nucleus": "57Fe"}, "method": {"name": "r²SCAN", "program": "dft", "known_error": "In our tests its isomer shifts missed 37 measured ones by 0.07 mm/s on average, and its splittings were typically a quarter off, but far more in FeSi, FeP and FeSe and where d orbitals are nearly degenerate."}, "notes": ["The parameters are for atoms at rest. Velocities are for the γ ray of 14.41 keV. The splitting has the sign of eQVzz, for the excited level's tabulated quadrupole moment Q of +160 mb (Stone, IAEA, INDC(NDS)-0833, 2021).", "The isomer shift is against α-iron, at room temperature, from the density at the nucleus by a straight line that is fitted to the measured shifts of 37 sites.", "The remaining notes are on the crystal's structure and ground state.", "r²SCAN puts the magnetic metals Cr, Fe and Co too low in energy beside many of their compounds, so one that has been made can seem unstable, most of all where that element is among its competing phases."], "caution": "The crystal's structure or ground state is in some doubt; see the notes after the results.", "values": {"sites": {"Fe": {"isomer_shift_mm_per_s": -0.06, "quadrupole_splitting_mm_per_s": -0.13, "Vzz_1e21_V_per_m2": -0.81, "asymmetry": 0, "Vzz_axis": "along c (towards a neighbouring Si)"}}}, "structure": {"cell": {"a": 4.033, "c": 9.622}, "sites": [["Y", "2a", 0, 0, 0], ["Fe", "2a", 0, 0, 0.3416], ["Si", "2a", 0, 0, 0.5689], ["Si", "4b", 0, 0.5, 0.2432]], "relaxed_in": "r²SCAN", "starting_structure": "a calculated one from the Alexandria database"}, "ground_state": {"method": "r²SCAN", "program": "dft", "energy_above_hull_meV_per_atom": 51, "magnetic_order": "none"}, "notes_on_the_results": {"notes": ["By Löwdin's projections, Fe's d orbitals hold 7.23 electrons, and dxy + dx²−y² − (dxz + dyz)/2 − dz² is −0.01, with z along the axis of Vzz. These counts move charge from anions to cations, so they compare only between sites with like neighbours, and to about 0.03 electron. A positive imbalance makes Vzz more positive, but uneven p orbitals, which aren't counted, often outweigh it.", "The remaining notes are on the crystal's structure and ground state.", "Learned potentials relaxed some other structures of this formula and put them higher, and DFT didn't calculate them, so one may still be lower."]}, "run_times": {"this_property": ["r²SCAN single point with electric field gradients, 2 runs (5 atoms): 22 s (3,087 k-points) and 33 s (4,800 k-points) on 4 vCPUs (AMD EPYC).", "r²SCAN single point (5 atoms, 1,125 k-points): 14 s on 4 vCPUs (AMD EPYC).", "Together these used 4.6 vCPU-minutes."]}}